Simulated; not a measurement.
{"formula": "La3NiAlS7", "space_group": "P6_3", "property": "a calculation that gave no result", "of": {"calculation": "a search for hops corrected in HSE06", "settings": {"ion": "S", "by": "vacancy", "directions": 1}}, "method": {"name": "a search for hops corrected in HSE06, for the crystal as relaxed in r²SCAN", "program": "dft"}, "notes": ["The remaining notes are on the crystal's structure and ground state.", "r²SCAN can choose the wrong magnetic order, or give one to a crystal that really has none."], "caution": "The crystal's structure or ground state is in some doubt; see the notes after the results.", "structure": {"cell": {"a": 10.134, "c": 6.13}, "sites": [["La", "6c", 0.1439, 0.3736, 0], ["Ni", "2a", 0, 0, 0.3053], ["Al", "2b", "1/3", "2/3", 0.4229], ["S", "2b", "1/3", "2/3", 0.7846], ["S", "6c", 0.0875, 0.2227, 0.5644], ["S", "6c", 0.0999, 0.579, 0.2793]], "relaxed_in": "r²SCAN", "starting_structure": "a calculated one from the Materials Project"}, "ground_state": {"method": "r²SCAN", "program": "dft", "energy_above_hull_meV_per_atom": 0, "magnetic_order": "antiferromagnetic"}, "notes_on_the_results": {"notes": ["No barrier is given for S by vacancies, since one candidate hop's saddle wasn't reached or wasn't sought, and the learned potential's rough energy halfway along it, 1.35 eV in this supercell, leaves open that this hop gives a lower path, once 0.52 eV is allowed for that energy's error. The search ran in the learned potential PET-OMat, in a supercell of 48 atoms that repeats every 10.1 Å, with the crystal's lattice held. The vacancy is made by removing S²⁻, against a uniform background charge. The lattice is r²SCAN's, and HSE06's own could give another barrier. r²SCAN by the DFT code ran first, and put the saddle that seems to limit the path at 1.19 eV above one form of the vacancy, which needn't be the lowest in r²SCAN, with no correction for the cell's size. That isn't HSE06's value. As the potential relaxes it in this supercell, without DFT, the vacancy is lowest at S2. It is 0.25 eV higher at S3 (1 atom of Al has moved 1.1 Å) and 1.68 eV higher at S1. In HSE06, S3 is the lowest, and S2 is 0.70 eV higher. Energies are counted from the vacancy's lowest form, and the potential's values, in the same supercell, are in brackets. Those values and all of the potential's other figures below come from structures that the potential relaxed and DFT didn't. The potential's figures are counted from its own lowest form, which it puts 0.25 eV below the one that is lowest in HSE06. The vacancy's hops calculated in HSE06 are one from S3 to S3, of 3.59 Å in the ab plane, with its saddle at 0.97 eV (1.01); one from S3 to S2, of 3.66 Å, at 0.98 eV (1.08); one from S3 to S2, of 3.96 Å, at 1.11 eV (1.11); one from S2 to S2, of 3.41 Å in the ab plane, at 1.39 eV (0.76); one from S2 to S2, of 3.64 Å, at 1.65 eV (1.03); another from S2 to S2, of 3.64 Å, at 1.66 eV (0.87); one from S3 to S2, of 3.63 Å along ⟨1 −1 1⟩, at 1.80 eV (1.41). The potential's own energies, on structures that it relaxed and DFT didn't, give 0.87 eV in this supercell. Taken as they stand, DFT's give a path in the ab plane at 1.39 eV. That figure fails a check, so it may be far off, and doesn't count as a value. In the supercell the potential has 0.87 eV for the saddle that limits its own easiest path, and on the same structures, with no atom moved, a second potential, MACE-MPA-0, has 0.73 eV.", "The remaining notes are on the crystal's structure and ground state.", "Without a U, the gap in r²SCAN of a compound with moments on an open d shell can be several times too narrow."]}, "run_times": {"this_calculation": ["PBEsol+U single point (24 atoms, 12 k-points, spin-polarised): 20 s on 4 vCPUs (AMD EPYC).", "HSE06 single point, 26 runs (spin-polarised): from 33 s (24 atoms, 2×2×2 k-mesh) to 3.0 min (47 atoms, 1 k-point, charged cell) on 16 vCPUs (AMD EPYC), summing to 44 min.", "r²SCAN single point, 52 runs (spin-polarised): from 23 s (24 atoms, 2×2×2 k-mesh) to 83 s (47 atoms, 1 k-point, charged cell) on 4 vCPUs (AMD EPYC), summing to 35 min.", "The learned potential PET-OMat, relaxations and nudged elastic bands for a vacancy's hops, then single points of the smaller cell in MACE-MPA-0 (47 atoms, at least 9 paths, minima and saddles relaxed again with 287 atoms): 9.2 min on 16 vCPUs (AMD EPYC).", "The learned potential PET-OMat, finite-difference Hessian to precondition DFT's steps, 9 runs (47 atoms): 16 to 35 s each on 4 vCPUs, summing to 4.1 min.", "Together these used 17 vCPU-hours."]}}